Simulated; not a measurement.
{"formula": "TlCeO(PO4)", "space_group": "C2/c", "property": "Bader charges", "method": {"name": "r²SCAN, with Bader's analysis of the density", "program": "our DFT code", "known_error": "In our tests on over 100 crystals, our DFT code's and VASP's mean charges of an element differed by 0.01 e in the median, and by about 0.3 e at most, in perchlorates, where our DFT code's match a calculation with all the electrons."}, "notes": ["Sites are numbered by element in the order of the structure's list, and are given only where an element's atoms differ by 0.05 e or more.", "A Bader charge is not an oxidation state: in a salt it's usually smaller, and in an alloy it also counts how the atoms share the space.", "Our own script averages the atoms' charges, and gives any maximum of the density on a bond between two like atoms of a non-metal or metalloid to those atoms.", "The values leave out spin–orbit coupling.", "The remaining notes are on the crystal's structure and ground state.", "The gap in r²SCAN is typically 20 to 30% too narrow, by our tests.", "With spin–orbit coupling a gap in r²SCAN is usually too narrow, so it needn't be nearer the real one than the gap without."], "values": {"mean_charges_e": {"Tl": 0.8, "Ce": 2.47, "P": 3.86, "O": -1.43}, "charges_of_unlike_sites_e": {"O1": -1.1, "O2": -1.51, "O3": -1.51}, "mean_basin_volumes_Å3": {"Tl": 28.8, "Ce": 16.2, "P": 2.9, "O": 16.1}}, "structure": {"cell": {"a": 7.315, "b": 9.84, "c": 7.941, "beta": 115.78}, "sites": [["Tl", "4e", 0, 0.3341, 0.25], ["Ce", "4a", 0, 0, 0], ["P", "4e", 0, 0.6893, 0.25], ["O", "4e", 0, 0.0686, 0.25], ["O", "8f", 0.0763, 0.2189, 0.6344], ["O", "8f", 0.1746, 0.4024, 0.8824]], "relaxed_in": "r²SCAN", "starting_structure": "a calculated one from the Alexandria database"}, "ground_state": {"method": "r²SCAN", "program": "our DFT code", "energy_above_hull_meV_per_atom": 52, "magnetic_order": "none"}, "run_times": {"this_property": ["Our DFT code, r²SCAN single point with Bader charges (16 atoms, 180 k-points): 28 s on 16 vCPUs (Intel Xeon)."]}}